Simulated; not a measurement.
{"formula": "RbLiAgBr3", "space_group": "P2_1/m", "property": "effective masses", "method": {"name": "r²SCAN+rVV10 without spin–orbit coupling or phonons, as the bare bands' conductivity masses, averaged over each edge's carriers at 300 K", "program": "The DFT code and BoltzTraP2 26.3.1", "known_error": "We have no test on bands as narrow as its holes', whose masses depend strongly on the functional, and whose real carriers often hop as small polarons, while in our tests the electrons' masses of 12 semiconductors were 8% off HSE06's."}, "notes": ["A carrier's mass is the harmonic mean over directions.", "The distance to the next band is the least at one k-point, among the states within 0.1 eV of the edge.", "Values are capped at 50 mₑ. A heavier mass is only rough, and the interpolation's noise can make it far too light.", "Coordinates of k are in the reciprocal axes of the conventional cell.", "The remaining notes are on the crystal's structure and ground state.", "r²SCAN+rVV10 puts Cu's and Ag's filled d levels too high, so such a compound's gap is typically 1 to 2 eV too narrow, and can close."], "structure": {"cell": {"a": 8.675, "b": 4.222, "c": 9.955, "beta": 109.85}, "sites": [["Rb", "2e", 0.2052, 0.25, 0.2426], ["Li", "2e", 0.1363, 0.25, 0.6279], ["Ag", "2e", 0.6321, 0.25, 0.0911], ["Br", "2e", 0.1278, 0.25, 0.88], ["Br", "2e", 0.5093, 0.25, 0.7967], ["Br", "2e", 0.8124, 0.25, 0.4897]], "relaxed_in": "r²SCAN+rVV10", "starting_structure": "a calculated one from the Alexandria database"}, "values": {"electron_mass_mₑ": 0.42, "electron_masses_by_direction_mₑ": {"along b": 0.36, "along a": 0.44, "normal to the ab plane": 0.48}, "electron_density_of_states_mass_mₑ": 0.41, "effective_density_of_conduction_states_at_300_K_per_cm3": 6.6e+18, "conduction_bottom_at": "Γ", "distance_to_the_next_conduction_band_eV": 1.47, "hole_mass_mₑ": 3.4, "hole_masses_by_direction_mₑ": {"along b": 1.2, "at 9° from the normal to the bc plane": 30, "at 9° from c": "over 50"}, "hole_density_of_states_mass_mₑ": 6.8, "effective_density_of_valence_states_at_300_K_per_cm3": 4.4e+20, "valence_top_at": "zone-boundary point k = (0.5, 0, −0.5)", "distance_to_the_next_valence_band_eV": 0.01}, "ground_state": {"method": "r²SCAN+rVV10", "program": "dft", "energy_above_hull_meV_per_atom": 30, "magnetic_order": "none"}, "notes_on_the_results": {"notes": ["Holes, whose edge lies at the zone-boundary point k = (0.5, 0, −0.5): 1.18 mₑ along b, 30.5 at 9° from the normal to the bc plane and 98 at 9° from c, with a harmonic mean of 3.37. Their density-of-states mass, with all bands and valleys, is 6.76 mₑ. At the edge's own wavevector, the next band lies 0.07 eV lower. Among the states within 0.1 eV of the edge, that vertical distance falls to about 0.01 eV."]}, "run_times": {"this_property": ["r²SCAN+rVV10 single point with band energies, 6 runs (12 atoms, 32 k-points): from 8 s (bands at 42 k-points) to 33 s (bands at 320 k-points) on 16 vCPUs (Intel Xeon), summing to 1.8 min.", "r²SCAN+rVV10 single point with band energies (12 atoms, 32 k-points, bands at 1 k-point): 11 s on 4 vCPUs (Intel Xeon).", "BoltzTraP2, band interpolation and Boltzmann transport (12 atoms, 4 bands, 593 irreducible k-points): 23 s on 4 vCPUs (AMD EPYC).", "Together these used 32 vCPU-minutes."]}}